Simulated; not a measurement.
{"formula": "PuIr3B2", "space_group": "P6/mmm", "property": "magnetic ground state among collinear orders", "method": {"name": "r²SCAN", "program": "dft", "known_error": "On compounds of Ce, Yb and the actinides in our tests, it told rightly whether a magnet has a net moment or is an antiferromagnet in 29 of 41, and gave moments to 30 of 43 that have no magnetic order."}, "notes": ["The moments are spins alone, and a site's is that within a sphere whose radius is about 0.4 of its atom's shortest bond.", "The values with spin–orbit coupling rest on a further run, with no atom moved and the spins started along c. All the others leave it out.", "A partly filled 5f shell has several states in r²SCAN, and a calculation can end in one that is up to 0.1 eV per atom above the lowest, with another gap and another ranking of the magnetic orders. In our tests, r²SCAN's volumes for metals with moments on plutonium ran from 6% too small to 10% too large.", "The moments on plutonium are the spins alone, without the orbital moment, which opposes the spin and is usually as large or larger. The real moments on plutonium, and their order, may be quite different, and in many such metals they vanish. With five 5f electrons plutonium's real moment is about 1 μB at most, and with six it is zero, so a larger spin here doesn't mean a larger real moment.", "DFT can miss strong correlation in the 5f bands of plutonium, so the real states at the Fermi level may be quite different.", "r²SCAN can give a metal moments that are too large, or that the real one lacks, and can choose the wrong order."], "caution": "Some of these results are doubtful; see the notes after them.", "values": {"magnetic_order": "antiferromagnetic", "kind_of_order_is_decided_in_this_method": true, "net_moment_μB_per_formula_unit": 0.0, "site_moments_μB": {"Pu": [4.93, -4.93]}, "with_spin_orbit": {"sizes_of_spin_moments_μB": {"Pu": 4.72}}, "without_it_on_the_same_k_points": {"sizes_of_spin_moments_μB": {"Pu": 4.93}}, "list_of_orders": [{"order": "spins opposed in none of the Pu–Pu pairs at 2.90 Å and 1/3 at 5.68 Å", "energy_meV_per_magnetic_atom": -9.0}, {"order": "the ground state's order (spins opposed in none of the Pu–Pu pairs at 2.90 Å and 2/3 at 5.68 Å)", "energy_meV_per_magnetic_atom": -9.0}, {"order": "parallel spins", "energy_meV_per_magnetic_atom": 0}, {"order": "spins opposed in all of the Pu–Pu pairs at 2.90 Å and 2/3 at 5.68 Å", "energy_meV_per_magnetic_atom": 175}]}, "structure": {"cell": {"a": 5.68, "c": 2.893}, "sites": [["Pu", "1a", 0, 0, 0], ["Ir", "3g", 0.5, 0, 0.5], ["B", "2c", "1/3", "2/3", 0]], "relaxed_in": "r²SCAN", "starting_structure": "a calculated one from the Materials Project"}, "ground_state": {"method": "r²SCAN", "program": "dft", "energy_above_hull_meV_per_atom": 0}, "notes_on_the_results": {"notes": ["By their coarse meshes of k-points, the list's energies can be several meV off.", "Spins are parallel out to 2.89 Å, and opposed in 2/3 of the Pu–Pu pairs at 5.68 Å and in none at 5.79 Å. The spins form alternating (100) layers, 4.9 Å apart.", "This is the lowest state found from 11 collinear starts. The list's distances and energies, per Pu, are from rougher runs with fewer k-points, on the structure relaxed from parallel spins. With the two compared states relaxed and with the full k-points, this state lies 8.8 meV per Pu below parallel spins. The order that is lowest in the list ends 1.2 meV per Pu above this one. The list leaves out further states, from +181 up.", "Spin–orbit coupling takes the ground state's density of states at the Fermi level from 0.32 to 0.66 per eV per atom. So large a change may come from a sharp peak, and is then unreliable."]}}